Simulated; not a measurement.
{"formula": "EuFe2Si2", "space_group": "I4/mmm", "property": "Bader charges", "method": {"name": "r²SCAN, with Bader's analysis of the density", "program": "our DFT code", "known_error": "In our tests on over 100 crystals, our DFT code's and VASP's mean charges of an element differed by 0.01 e in the median, and by about 0.3 e at most, in perchlorates, where our DFT code's match a calculation with all the electrons."}, "notes": ["A Bader charge is not an oxidation state: in a salt it's usually smaller, and in an alloy it also counts how the atoms share the space.", "Our own script averages the atoms' charges, and gives any maximum of the density on a bond between two like atoms of a non-metal or metalloid to those atoms.", "Electrons between the atoms, as in an electride, count as an atom's unless the density has a maximum there.", "The remaining notes are on the crystal's structure and ground state.", "r²SCAN puts Eu's filled 4f levels too high, which narrows the gap of a compound of divalent Eu or closes it, and its volume can be 5% too small. It also binds trivalent Eu too weakly, by about 0.6 eV for each Eu atom beyond its usual error, in our test against measurement. r²SCAN puts the magnetic metals Cr, Fe and Co too low in energy beside many of their compounds, so one that has been made can seem unstable, most of all where that element is among its competing phases.", "r²SCAN can give a metal moments that are too large, or that the real one lacks, and can choose the wrong order."], "caution": "The crystal's structure or ground state is in some doubt; see the notes after the results.", "values": {"mean_charges_e": {"Eu": 1.32, "Fe": 0.02, "Si": -0.68}, "mean_basin_volumes_Å3": {"Eu": 17.6, "Fe": 13.6, "Si": 18.3}}, "structure": {"cell": {"a": 3.953, "c": 10.437}, "sites": [["Eu", "2a", 0, 0, 0], ["Fe", "4d", 0, 0.5, 0.25], ["Si", "4e", 0, 0, 0.3778]], "relaxed_in": "r²SCAN", "starting_structure": "a calculated one from the Materials Project"}, "ground_state": {"method": "r²SCAN", "program": "our DFT code", "energy_above_hull_meV_per_atom": 32, "magnetic_order": "antiferromagnetic", "kind_of_order_is_decided_in_this_method": false}, "notes_on_the_results": {"notes": ["The remaining notes are on the crystal's structure and ground state.", "The magnetic order is undecided, since the lowest states are too close to rank with confidence.", "In its magnetic order, a distortion strains the crystal by up to 1.6% and shifts atoms by up to 0.09 Å, which is averaged out in the structure that is given."]}, "run_times": {"this_property": ["Our DFT code, r²SCAN single point with Bader charges, with its SCF unconverged (10 atoms, 588 k-points, spin-polarised): 27 min on 16 vCPUs (Intel Xeon).", "Our DFT code, r²SCAN single point with Bader charges (10 atoms, 588 k-points, spin-polarised): 2.5 min on 16 vCPUs (AMD EPYC).", "Together these used 7.8 vCPU-hours."]}}